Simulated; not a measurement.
{"formula": "RbAuBr3", "space_group": "C2/m", "property": "lattice thermal conductivity", "of": {"temperature_K": 300}, "method": {"name": "the phonons' Boltzmann equation with three-phonon, four-phonon and isotope scattering, and wave-like tunnelling between branches, on forces from r²SCAN+rVV10", "program": "The DFT code, phono3py 4.13 and FourPhonon 1.3, with our own scripts for the force constants", "known_error": "In our tests near 300 K, some in PBEsol, crystals that were too anharmonic for this method or had imaginary modes came out at 0.3 to 4 times the measured value."}, "notes": ["An element's sites are numbered in the order in which the structure lists them.", "Wavevectors q are in the reciprocal axes of the conventional cell.", "The values leave out spin–orbit coupling."], "caution": "Some of these results are doubtful; see the notes after them.", "structure": {"cell": {"a": 12.751, "b": 7.342, "c": 8.022, "beta": 120.32}, "sites": [["Rb", "4i", 0.2656, 0, 0.7676], ["Au", "2a", 0, 0, 0], ["Au", "2d", 0, 0.5, 0.5], ["Br", "4i", 0.279, 0, 0.3467], ["Br", "8j", 0.0308, 0.2382, 0.8082]], "relaxed_in": "r²SCAN+rVV10", "starting_structure": "a measured one from the Crystallography Open Database"}, "values": {"conductivity_W_per_m_K": null}, "ground_state": {"method": "r²SCAN+rVV10", "program": "dft", "energy_above_hull_meV_per_atom": 0, "magnetic_order": "none"}, "notes_on_the_results": {"notes": ["The conductivity isn't settled, since at 300 K the calculated widths of its phonons are on average 12.7% of their frequencies, and we trust this perturbation theory only up to 8%. Without four-phonon scattering, whose calculated rates are unsure once they are so high, the mean width would be 7.8%. The fitted force constants give no imaginary phonon.", "The solution itself came to 0.28 W/(m K), as a mean over directions. That and the figures below may be far off, and count as no values. In our tests, crystals that were too anharmonic mostly came out at 0.4 to 0.9 times their measured conductivities, but CuI at 4 times. The force constants were fitted to the forces in 142 randomly displaced supercells, with Born charges found by perturbation theory with r²SCAN.", "By direction, the solution came to 0.30 W/(m K) along a, 0.27 along b and 0.31 along c, and its principal values are 0.26, 0.27 and 0.32. The lowest lies 22° from the normal to b and c.", "The heat capacity is 1.25 MJ/(m³ K). In displacements as large as classical thermal motion's, the cubic forces are 26% of the harmonic ones. The strongest bonds set that figure, which says little of a loosely held atom. Over all the modes, most of which carry little heat, the phonons' widths are on average 12.7% of their frequencies, and would be 7.8% without four-phonon scattering. Four-phonon collisions make 24% of the scattering of those that carry the heat.", "Half of the heat is carried by phonons below 17 cm⁻¹, and nine tenths below 59, in a spectrum that reaches 242 and whose widest gap runs from 113 to 144. Half is carried by free paths of over 5.2 nm, in modes that hold 0.77% of the heat capacity. Half is carried by phonons that are faster than 1.2 km/s, and half by those that live longer than 3.7 ps. These medians follow whichever modes still carry the heat, so more scattering can raise them.", "By frequency, in steps of 20 cm⁻¹ from zero, the shares of the heat are 57, 25, 8, 2, 1, 1, 0 and 2%, with 5% above 160. By branch, counted from the lowest at each wavevector, the first 6 carry 25, 26, 26, 5, 1 and 1%, and the other 24 together 17%.", "These are the 8 modes with the largest shares of the heat on this mesh of 990 wavevectors, each with its number of equivalent wavevectors, its frequency, speed and lifetime, and their joint share: branch 2 at q = (0, 1/11, 1/9), ×4, 9 cm⁻¹, 1.9 km/s, 16 ps, 2.7%; branch 3 at q = (1/5, 0, −1/9), ×2, 13 cm⁻¹, 2.2 km/s, 15 ps, 2.4%; branch 3 at q = (1/5, 0, 0), ×2, 15 cm⁻¹, 2.5 km/s, 12 ps, 2.3%; branch 3 at q = (0, 1/11, 0), ×2, 11 cm⁻¹, 2.5 km/s, 16 ps, 2.2%; branch 3 at q = (0, 0, 1/9), ×2, 10 cm⁻¹, 1.9 km/s, 20 ps, 2.1%; branch 3 at q = (0, 1/11, 1/9), ×4, 16 cm⁻¹, 2.4 km/s, 7.6 ps, 2.1%; branch 3 at q = (1/5, 1/11, 0), ×4, 16 cm⁻¹, 2.3 km/s, 7.8 ps, 2.0%; branch 3 at q = (1/5, 1/11, −1/9), ×4, 17 cm⁻¹, 2.4 km/s, 6.3 ps, 1.8%. The modes nearest Γ also stand for the longer waves that the mesh misses, so their shares, and those of the lowest frequencies, depend on the mesh. The four-phonon rates are sampled at random, so the lifetime and share of a mode that is scattered mostly that way can be far off.", "It would be 21% higher without four-phonon scattering, the same with one isotope of each element, and the same by relaxation times, which treat every collision as resisting the flow. Tunnelling between modes gives 40% of it, or 0.11 W/(m K), which is left out of the shares of the heat above. Our own correction for the longest sound waves, which phono3py's mesh samples poorly, gives 8% of the conductivity. In grains of 100 nm, whose walls scatter every phonon, it is 0.26 W/(m K), or 93% as much. That includes 0.11 W/(m K) of tunnelling, which was calculated again with the walls' scattering added to the modes' widths. Of the heat in those grains, tunnelling aside, half is carried below 19 cm⁻¹ and nine tenths below 63, and the lowest three branches carry 73%. With tunnelling, the conductivity within such a grain is 0.28 W/(m K) along a, 0.25 along b and 0.29 along c. Tunnelling isn't calculated again for the mean values without four-phonon scattering and with one isotope of each element, but is held at 0.11 W/(m K).", "By the fitted force constants, the lowest optical mode at Γ is 31 cm⁻¹, with 97% of its kinetic energy on Br (69% on Br2 and 29% on Br1); and the lowest mode of the waves that double the cell, at q = (1, 0, 1/2), is 17 cm⁻¹, with 52% of its kinetic energy on Br (33% on Br1 and 20% on Br2), 29% on Rb and 18% on Au (18% on Au1). Under 40 cm⁻¹ the fit can be off by tens of cm⁻¹, and can hide a weak instability. A mode can be low because its atoms are heavy, so these shares needn't show which atom is held most loosely.", "At 300 K its phonons are strongly damped. Heat then also shifts their frequencies, which is left out, and can change the value by a third or more.", "A separate calculation of its harmonic spectrum, by frozen waves, found no imaginary mode at its own wavevectors.", "The remaining notes are on the crystal's structure and ground state.", "In r²SCAN+rVV10, a gap as narrow as this crystal's is often half the real one, or less."]}, "run_times": {"this_property": ["Drawing of randomly displaced supercells: 1 s on 4 vCPUs (AMD EPYC).", "r²SCAN+rVV10 single point, 146 runs: from 11 s (40 atoms, 12 k-points) to 46 s (50 atoms, 30 k-points) on 16 vCPUs (AMD EPYC), summing to 57 min.", "r²SCAN DFPT permittivity and Born charges with their ground state (10 atoms, 120 k-points, 972-point k-mesh for the density and further k-points of its own for the field's response): 2.2 min on 16 vCPUs (AMD EPYC).", "phono3py and FourPhonon, phonon Boltzmann transport with three-phonon scattering and randomly sampled four-phonon processes, after a fit of force constants to given forces (10 atoms, 990 three-phonon q-points): 4.7 min on 16 vCPUs (AMD EPYC).", "Together these used 17 vCPU-hours."]}}